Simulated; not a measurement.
{"formula": "K3Sc2CrSe6", "space_group": "C2/m", "property": "electric field gradients and quadrupole couplings", "method": {"name": "r²SCAN+rVV10", "program": "dft", "known_error": "In our tests on 74 crystals, none a known magnet or with a U, 83 quadrupole couplings lay typically 10% from the measured ones, but small ones can be far off, and in four salts with nearly degenerate d orbitals Fe's Mössbauer splittings were mostly 1.6 to 3 times too large."}, "notes": ["The gradients are for atoms at rest. Vzz is the tensor's principal value of largest size. A coupling is the size of eQVzz/h, for the isotope's tabulated quadrupole moment Q (Stone, IAEA, INDC(NDS)-0833, 2021). A site's number counts its element's sites in the structure's order.", "The gradients are those of the magnetic state, whose order, uneven filling of the orbitals or slight distortion can give a site a gradient or an asymmetry that the structure's symmetry forbids. Where it makes a site's atoms differ, the largest is given. An NQR line leaves out the hyperfine field of that order, which would split it.", "The remaining notes are on the crystal's structure and ground state.", "Without a U, the gap in r²SCAN+rVV10 of a compound with moments on an open d shell can be several times too narrow.", "r²SCAN+rVV10 can choose the wrong magnetic order, or give one to a crystal that really has none."], "caution": "The crystal's structure or ground state is in some doubt; see the notes after the results.", "values": {"sites": {"K1": {"Vzz_1e21_V_per_m2": -2.5, "asymmetry": 0.13, "isotope": "39K", "quadrupole_coupling_size_MHz": 3.65, "highest_NQR_line_MHz": 1.83}, "K2": {"Vzz_1e21_V_per_m2": -2.38, "asymmetry": 0.01, "isotope": "39K", "quadrupole_coupling_size_MHz": 3.47, "highest_NQR_line_MHz": 1.73}, "Sc": {"Vzz_1e21_V_per_m2": 0.55, "asymmetry": 0.06, "Vzz_axis": "at 57° to its shortest bond (to Se)", "isotope": "45Sc", "quadrupole_coupling_size_MHz": 2.92, "highest_NQR_line_MHz": 0.626}, "Cr": {"Vzz_1e21_V_per_m2": -0.33, "asymmetry": 0.37, "isotope": "53Cr", "quadrupole_coupling_size_MHz": 1.21, "highest_NQR_line_MHz": 0.621}, "Se1": {"Vzz_1e21_V_per_m2": 9.33, "asymmetry": 0.13}, "Se2": {"Vzz_1e21_V_per_m2": 9.27, "asymmetry": 0.15}}}, "structure": {"cell": {"a": 6.781, "b": 11.748, "c": 7.822, "beta": 106.84}, "sites": [["K", "2a", 0, 0, 0], ["K", "4g", 0, 0.3294, 0], ["Sc", "4h", 0, 0.1662, 0.5], ["Cr", "2d", 0, 0.5, 0.5], ["Se", "4i", 0.2444, 0, 0.6939], ["Se", "8j", 0.2244, 0.3398, 0.6924]], "relaxed_in": "r²SCAN+rVV10", "starting_structure": "a calculated one from the Alexandria database"}, "ground_state": {"method": "r²SCAN+rVV10", "program": "dft", "energy_above_hull_meV_per_atom": 19, "magnetic_order": "ferromagnetic", "kind_of_order_is_decided_in_this_method": false}, "notes_on_the_results": {"notes": ["The remaining notes are on the crystal's structure and ground state.", "The magnetic order is undecided, since the lowest states are too close to rank with confidence."]}, "run_times": {"this_property": ["r²SCAN+rVV10 single point with electric field gradients (12 atoms, 160 k-points, spin-polarised): 17 s on 16 vCPUs (AMD EPYC)."]}}